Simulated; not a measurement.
{"formula": "Ca2Pd4Ge3Bi", "space_group": "P-4m2", "property": "Bader charges", "method": {"name": "r²SCAN, with Bader's analysis of the density", "program": "our DFT code", "known_error": "In our tests on over 100 crystals, our DFT code's and VASP's mean charges of an element differed by 0.01 e in the median, and by about 0.3 e at most, in perchlorates, where our DFT code's match a calculation with all the electrons."}, "notes": ["Sites are numbered by element in the order of the structure's list, and are given only where an element's atoms differ by 0.05 e or more.", "A Bader charge is not an oxidation state: in a salt it's usually smaller, and in an alloy it also counts how the atoms share the space.", "Our own script averages the atoms' charges, and gives any maximum of the density on a bond between two like atoms of a non-metal or metalloid to those atoms.", "Electrons between the atoms, as in an electride, count as an atom's unless the density has a maximum there.", "The values leave out spin–orbit coupling."], "structure": {"cell": {"a": 4.366, "c": 10.619}, "sites": [["Ca", "2g", 0, 0.5, 0.2358], ["Pd", "1a", 0, 0, 0], ["Pd", "1b", 0.5, 0.5, 0], ["Pd", "2g", 0, 0.5, 0.6558], ["Ge", "1c", 0.5, 0.5, 0.5], ["Ge", "2g", 0, 0.5, 0.8839], ["Bi", "1d", 0, 0, 0.5]], "relaxed_in": "r²SCAN", "starting_structure": "a calculated one from the Alexandria database"}, "values": {"mean_charges_e": {"Ca": 1.46, "Pd": -0.72, "Ge": -0.04, "Bi": 0.09}, "charges_of_unlike_sites_e": {"Pd1": -0.63, "Pd2": -0.63, "Pd3": -0.81, "Ge1": -0.16, "Ge2": 0.01}, "mean_basin_volumes_Å3": {"Ca": 14.5, "Pd": 22.3, "Ge": 19.5, "Bi": 25.6}}, "ground_state": {"method": "r²SCAN", "program": "our DFT code", "energy_above_hull_meV_per_atom": 87, "magnetic_order": "none"}, "run_times": {"this_property": ["Our DFT code, r²SCAN single point with Bader charges (10 atoms, 432 k-points): 45 s on 4 vCPUs (AMD EPYC)."]}}